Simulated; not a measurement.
{"formula": "La3Cu2In3", "space_group": "C2/m", "property": "plasma frequency and Fermi velocity", "method": {"name": "r²SCAN", "program": "The DFT code and BoltzTraP2 26.3.1", "known_error": "In our tests on 28 metals, its plasma frequencies missed the measured ones by 13% in the median and were mostly too high, most of all in the magnets Fe and FeSn, at 1.7 and 2.6 times the measured."}, "notes": ["BoltzTraP2 interpolated the bands from 2119 irreducible k-points. The sums over the Fermi surface are at 300 K, without spin–orbit coupling. The plasma frequency is Drude's, unscreened. All electrons are taken to have one mean free path λ, which isn't calculated. Correlations that make electrons heavier are left out."], "structure": {"cell": {"a": 17.654, "b": 4.524, "c": 5.296, "beta": 101.27}, "sites": [["La", "2a", 0, 0, 0], ["La", "4i", 0.1565, 0, 0.5955], ["Cu", "4i", 0.2298, 0, 0.1301], ["In", "2d", 0, 0.5, 0.5], ["In", "4i", 0.3552, 0, 0.9022]], "relaxed_in": "r²SCAN", "starting_structure": "a calculated one from the Alexandria database"}, "values": {"plasma_frequency_eV": 2.77, "rms_fermi_velocity_1e5_m_per_s": 2.97, "resistivity_times_mean_free_path_1e-16_ohm_m2": 21.5, "lowest_plasma_frequency_eV": 2.18, "highest_plasma_frequency_eV": 3.11, "resistivity_times_mean_free_path_along_best_axis_1e-16_ohm_m2": 18.8, "resistivity_times_mean_free_path_along_worst_axis_1e-16_ohm_m2": 30.1}, "ground_state": {"method": "r²SCAN", "program": "dft", "energy_above_hull_meV_per_atom": 37, "magnetic_order": "none"}, "notes_on_the_results": {"notes": ["The plasma frequency is 3.11 eV at 15° from c, 2.94 along b and 2.18 at 15° from the normal to the bc plane, with a root mean square of 2.77. On their own k-mesh, these sums have 0.86 states per eV and atom at the Fermi level.", "The resistivity times λ is 30.1 × 10⁻¹⁶ Ω m² at 16° from the normal to the bc plane and 18.8 across that direction, with a harmonic mean of 21.5."]}, "run_times": {"this_property": ["r²SCAN single point with band energies, 8 runs (8 atoms, 243 k-points): from 10 s (bands at 112 k-points) to 39 s (bands at 295 k-points) on 16 vCPUs (AMD EPYC), summing to 3.0 min.", "BoltzTraP2, band interpolation and Boltzmann transport, 4 runs (8 atoms, 8 bands): from 3 s (112 irreducible k-points) to 18 s (2,119 irreducible k-points) on 4 vCPUs (Intel Xeon), summing to 29 s.", "Together these used 50 vCPU-minutes."]}}